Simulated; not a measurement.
{"formula": "Mg2In5", "space_group": "P4/mbm", "property": "electric field gradients and quadrupole couplings", "method": {"name": "r²SCAN", "program": "dft", "known_error": "In our tests on 74 crystals, 83 quadrupole couplings of various elements lay typically 10% from the measured ones, and within 25% four times in five, though small ones can be far off."}, "notes": ["The gradients are for atoms at rest. Vzz is the tensor's principal value of largest size. A coupling is the size of eQVzz/h, for the isotope's tabulated quadrupole moment Q (Stone, IAEA, INDC(NDS)-0833, 2021). A site's number counts its element's sites in the structure's order.", "Spin–orbit coupling is left out, which can move the gradients at and beside In. In our tests it moved some heavy elements' by next to nothing, and Bi's in Bi₂Se₃ by over half."], "caution": "Some of these results are doubtful; see the notes after them.", "values": {"sites": {"Mg": {"Vzz_1e21_V_per_m2": 0.55, "asymmetry": 0.22, "isotope": "25Mg", "quadrupole_coupling_size_MHz": 2.63, "highest_NQR_line_MHz": 0.781}, "In1": {"Vzz_1e21_V_per_m2": -5.92, "asymmetry": 0.56, "Vzz_axis": "at right angles to c", "isotope": "115In", "quadrupole_coupling_size_MHz": 111, "highest_NQR_line_MHz": 17.9}, "In2": {"Vzz_1e21_V_per_m2": 5.58, "asymmetry": 0.82, "Vzz_axis": "at right angles to c", "isotope": "115In", "quadrupole_coupling_size_MHz": 104, "highest_NQR_line_MHz": 16.4}}}, "structure": {"cell": {"a": 10.381, "c": 3.173}, "sites": [["Mg", "4g", 0.1785, 0.6785, 0], ["In", "2c", 0, 0.5, 0.5], ["In", "8j", 0.065, 0.2038, 0.5]], "relaxed_in": "r²SCAN", "starting_structure": "a guess, made by putting other elements into another crystal's structure, and relaxing or resizing it with learned potentials"}, "ground_state": {"method": "r²SCAN", "program": "dft", "energy_above_hull_meV_per_atom": 0, "magnetic_order": "none"}, "notes_on_the_results": {"notes": ["At In2, a coarser mesh of k-points changes the gradient by 6%.", "By Löwdin's projections, In1's p orbital along the axis of Vzz holds 0.96 electrons, and the two across it 0.70 each on average; In2's p orbital along the axis of Vzz holds 0.62 electrons, and the two across it 0.79 each on average. These counts move charge from anions to cations, so they compare only between sites with like neighbours, and to about 0.03 electron. In our tests such counts followed large changes of a gradient, but not always those of about 10%.", "At Mg, a coarser mesh of k-points may change the gradient by up to a quarter, or by 0.04 × 10²¹ V/m² where it is small.", "Where the asymmetry is near 1, Vzz's sign and axis say little."]}, "run_times": {"this_property": ["r²SCAN single point with electric field gradients (14 atoms, 550 k-points): 13 s on 16 vCPUs (AMD EPYC).", "r²SCAN single point with electric field gradients (14 atoms, 256 k-points): 18 s on 4 vCPUs (AMD EPYC).", "r²SCAN single point (14 atoms, 256 k-points): 30 s on 4 vCPUs (AMD EPYC).", "Together these used 6.7 vCPU-minutes."]}}